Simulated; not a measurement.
{"property": "capture of carriers at a defect's level", "host": "wurtzite GaN", "formula": "GaN", "space_group": "P6_3mc", "defect": "Be on a site of Ga next to Mn on a site of Ga", "symbol": "Be_Ga–Mn_Ga", "level": "(+1/0)", "series": ["Capture at the levels of Be_Ga–Mn_Ga in wurtzite GaN", "Capture at the (+1/0) level of Be_Ga in wurtzite GaN, alone and with a neighbouring defect", "Capture at the (+1/0) level of Mn_Ga in wurtzite GaN, alone and with a neighbouring defect"], "method": "Every value is calculated by DFT, and not measured, in our plane-wave PAW DFT code. Each is under its method's name: the screened hybrid HSE06; DD-r²SCAN, which is r²SCAN with a share of 1/ε∞ = 0.184 of unscreened exact exchange; the middle-range hybrid HISS; or plain r²SCAN, whose gap is too narrow. The cell has 156 sites, on r²SCAN's lattice, with one mean-value k-point and smooth cutoffs centred on 480 eV (HSE06 and HISS) and 510 eV (DD-r²SCAN and r²SCAN). Each charge's start came from a search of many sites, shapes and spins in r²SCAN and HSE06, on an earlier build. HSE06 relaxed those starts. To find two states that a downhill path joins, one charge's structure is then given the other charge and relaxed. Each method relaxed both states at those spins, and followed each along the line through the minima, with closed shells kept unpolarised. Lower electronic states were searched for at both minima's structures, and not at the other points. The points take a looser SCF tolerance than the default, which moved a test's energy by under 0.2 meV. Where the carrier leaves its orbital on the defect, the difference of the two curves is extended as a straight line. Levels have Kumagai and Oba's correction (Phys. Rev. B 89, 195205), and count from that method's own band edges. The ions beyond the cell are added, as a second vibration that a point charge displaces, to the relaxation energies, Huang–Rhys factors, light, barriers and cross-sections. Cross-sections follow Alkauskas, Yan and Van de Walle (Phys. Rev. B 90, 075202), on each method's anharmonic curves. All take HSE06's electron–phonon coupling with the bands within 26 meV of the edge, uncorrected for the cell's charge, and a point charge's Sommerfeld factor at HSE06's harmonic mean mass. That analysis is by our own code. There is no spin–orbit coupling, dispersion term, vibrational entropy or narrowing of the gap by vibrations.", "lab_check": {"result": "This kind missed most of the marks that were set before it was compared with measurements. Only its levels passed. The figures are HSE06's, mostly for Si, Ge and GaN, and no gate oxide or silicon nitride was checked.", "levels": "Passed in HSE06 and DD-r²SCAN, and missed in the other two. 55 of 57 were found, and missed by 0.13 eV on average (10% of the gap), and by up to 0.67. DD-r²SCAN's missed by 0.13, HISS's by 0.18 and r²SCAN's by 0.28. Differences within a host missed by 0.14 eV, which is 90% of their mean size, though those over 0.2 eV had the right sign in 93% of pairs. The only three in oxides (Ga₂O₃ and ZnO) were all about 0.4 eV too shallow (34 to 71% of their depth). HSE06's gaps of GaN and AlN are 8% too narrow, and the other hybrids' 5 to 16% too wide. Oxides' gaps may be further off.", "relaxation_energies": "Missed. 20 were too large by 0.17 eV on average (53% of the measured mean), as an offset and not a factor, and the other hybrids' were larger still. In GaN about 0.07 eV of that comes from how the measured ones are defined. Changes within a host were good to 28%, and those over 0.1 eV had the right sign in 96% of pairs. Ten phonon energies were 37% too low, largely as they leave out the ions beyond the cell.", "light": "Missed. All 16 energies were too low, by 0.45 eV on average (17%; DD-r²SCAN's missed by 12% and HISS's by 11%) and by up to 1.3 in ZnO, though changes over 0.2 eV within a host all had the right sign. Ten widths in GaN were within 11% on average, but their order was unreliable.", "cross_sections": "Missed badly. 30 of 44 got a value. The 16 that release under three times their relaxation energy were off by a median factor of 10, and by up to 10⁵. The other 14 were off by a median factor of about 6,000, and by up to 10¹⁰ or more, nearly all too low, as were all 7 at attractive centres.", "barriers": "Missed. The cross-sections' own had a value for only 11, which missed by 0.02 eV on average, or as much as their size. Of the 16 classical barriers on the curves, 8 were under 0.1 eV, and the rest were 0.12 to 2.3 eV. So a high barrier or a small cross-section here doesn't show that the real capture is slow."}, "known_error": "A random sample, of 69 levels of 25 defects, was repeated in HSE06 in a cell about twice as large, at one k-point. In gaps over 2 eV the levels moved by 0.3% of the gap on average, the relaxation energies by 1.5% of their mean and the barriers by 5% of theirs. In narrower gaps those were 1.3%, 7% and 27%, the last mostly in a few cases. Cross-sections typically moved under twofold, but at worst by over 10⁵ (in Ge). By the later, fuller set of those repeats, about one in nine distances between the minima, and one in seven Huang–Rhys factors, moved by 10% or more. Searching 26 crossings in all coordinates changed their barriers by about 20% of their mean, and lowered 5 by over 0.1 eV. In a small cell, VASP's HSE06 repeated 172 sums of the two relaxation energies to 0.3% of their mean in the wider gaps, and to 0.5% in the narrower. In one more it ended in another electronic state, and was 55% higher. A barrier that rests on an extended curve is rough. Searching 61 defects again, with three times the random moves, found a lower state at 7 of their 183 stable charges (4%).", "definitions": "Q is the mass-weighted distance along the straight line from the higher charge's minimum (x = 0) to the lower's (x = 1). A charge's relaxation energy is its energy at the other's structure above its own minimum. Its phonon energy is from the cell's curvature along Q about that minimum, and its Huang–Rhys factor counts the phonons in its relaxation. A barrier on the curves is the least classical energy at which the two states meet, with the carrier at its band's edge. Tunnelling or a crossing off the line can make a real activation energy far lower, and a repulsive centre's field adds to it. Marcus's is (released − λ)²/4λ, for the mean relaxation energy λ, where the two are within twofold. A capture is inverted if it releases more than the final charge's relaxation energy. Light's energies are vertical ones, between the level and that band's edge. They're given where they lie in the gap and both charges keep the carrier on the defect, and don't show that it glows. A width is at half height, for a Gaussian. It takes one vibration along the line for all those in the cell, and so is narrower than they would give wherever soft and stiff ones both take part. A cross-section is for direct capture by many phonons alone, into one final structure, and is the coefficient over √(3kT/m), with the density-of-states mass. It leaves out capture through excited or hydrogen-like states, other vibrations, Auger capture and light, so a real one can be far larger. The carrier is taken to be in its band, though many oxides trap holes by themselves. A host's atom between the sites, with an empty site beside it, has sometimes just swung aside by about 1 Å, with its bonds whole. A small v is a vacancy.", "band_gap_eV": {"HSE06": 3.21, "DD-r²SCAN": 3.69, "HISS": 4.06, "r²SCAN": 2.36}, "level_above_valence_band_eV": {"HSE06": 0.97, "DD-r²SCAN": 1.11, "HISS": 0.98, "r²SCAN": 0.87}, "distance_between_the_minima_u½Å": {"HSE06": 1.78, "DD-r²SCAN": 1.76, "HISS": 1.65, "r²SCAN": 1.66}, "longest_move_of_an_atom_Å": {"HSE06": 0.2, "DD-r²SCAN": 0.2, "HISS": 0.16, "r²SCAN": 0.18}, "part_of_each_relaxation_energy_from_ions_beyond_the_cell_eV": 0.14, "states": [{"charge": 1, "net_spin_μB": 2, "structure_in_HSE06": "One Be lies 0.33 Å from a 4-fold site of Ga, with 3 N at 1.73 Å. One Mn lies on a 4-fold site of Ga, with 4 N at 1.71 to 1.84 Å. Those two atoms are 3.44 Å apart.", "relaxation_energy_eV": {"HSE06": 0.69, "DD-r²SCAN": 0.68, "HISS": 0.69, "r²SCAN": 0.61}, "phonon_energy_meV": {"HSE06": 42, "DD-r²SCAN": 43, "HISS": 47, "r²SCAN": 41}, "Huang_Rhys_factor": {"HSE06": 15.0, "DD-r²SCAN": 14.0, "HISS": 13.0, "r²SCAN": 13.0}}, {"charge": 0, "net_spin_μB": 3, "structure_in_HSE06": "One Be lies on a 4-fold site of Ga, with 4 N at 1.77 to 2.08 Å. One Mn lies on a 4-fold site of Ga, with 4 N at 1.82 to 1.95 Å. Those two atoms are 3.22 Å apart.", "relaxation_energy_eV": {"HSE06": 0.79, "DD-r²SCAN": 0.8, "HISS": 0.86, "r²SCAN": 0.69}, "phonon_energy_meV": {"HSE06": 40, "DD-r²SCAN": 40, "HISS": 44, "r²SCAN": 41}, "Huang_Rhys_factor": {"HSE06": 18.0, "DD-r²SCAN": 18.0, "HISS": 18.0, "r²SCAN": 15.0}}], "electron_capture": {"reaction": "Be_Ga–Mn_Ga(+1) + e⁻ → Be_Ga–Mn_Ga(0)", "centre": "attractive", "energy_released_eV": {"HSE06": 2.24, "DD-r²SCAN": 2.58, "HISS": 3.08, "r²SCAN": 1.49}, "barrier_rests_on_an_extended_curve_in": "HSE06, DD-r²SCAN, HISS and r²SCAN", "barrier_on_the_curves_eV": {"HSE06": 0.71, "DD-r²SCAN": 1.08, "HISS": 1.64, "r²SCAN": 0.24}, "Marcus's_barrier_eV": {"HSE06": 0.75, "DD-r²SCAN": 1.15, "HISS": 1.7, "r²SCAN": 0.27}, "emitted_light_eV": {"HSE06": 1.45, "DD-r²SCAN": 1.78, "HISS": 2.22, "r²SCAN": 0.8}, "its_width_at_0_K_eV": {"HSE06": 0.48, "DD-r²SCAN": 0.49, "HISS": 0.52, "r²SCAN": 0.45}, "absorbed_light_that_frees_the_carrier_eV": {"HSE06": 2.93, "DD-r²SCAN": 3.25, "HISS": 3.77, "r²SCAN": 2.1}, "doubts_on_the_cross_section": "The coupling along the line is very weak, as it is where symmetry forbids it, so other vibrations, or a band just past the edge, may carry the capture. An attractive centre often captures much faster through its hydrogen-like states.", "direct_multiphonon_cross_section_at_300_K_cm²": {"HSE06": 2.1e-23, "DD-r²SCAN": "under 1e-24", "HISS": "under 1e-24", "r²SCAN": 8.8e-20}, "in_HSE06": {"coupling_eV_per_u½Å": 0.0007, "coupling_taken_at": "Be_Ga–Mn_Ga(0)", "Sommerfeld_factor_at_300_K": 7.4, "coefficient_at_300_K_cm³_per_s": 5.5e-16, "cross_section_cm²": {"150 K": 6.6e-24, "450 K": 1e-22}, "its_activation_energy_near_300_K_eV": 0.08}}, "hole_capture": {"reaction": "Be_Ga–Mn_Ga(0) + h⁺ → Be_Ga–Mn_Ga(+1)", "centre": "neutral", "energy_released_eV": {"HSE06": 0.97, "DD-r²SCAN": 1.11, "HISS": 0.98, "r²SCAN": 0.87}, "barrier_on_the_curves_eV": {"HSE06": 0.04, "DD-r²SCAN": 0.11, "HISS": 0.04, "r²SCAN": 0.04}, "Marcus's_barrier_eV": {"HSE06": 0.02, "DD-r²SCAN": 0.05, "HISS": 0.01, "r²SCAN": 0.02}, "emitted_light_eV": {"HSE06": 0.28, "DD-r²SCAN": 0.44, "HISS": 0.29, "r²SCAN": 0.26}, "absorbed_light_that_frees_the_carrier_eV": {"HSE06": 1.77, "DD-r²SCAN": 1.91, "HISS": 1.84, "r²SCAN": 1.56}, "direct_multiphonon_cross_section_at_300_K_cm²": {"HSE06": 1.1e-14, "DD-r²SCAN": 2.8e-15, "HISS": 9.1e-15, "r²SCAN": 1.1e-14}, "its_range_among_the_hybrids_in_decades": 0.6, "in_HSE06": {"coupling_eV_per_u½Å": 0.047, "coupling_taken_at": "Be_Ga–Mn_Ga(+1)", "Sommerfeld_factor_at_300_K": 1.0, "coefficient_at_300_K_cm³_per_s": 1.1e-07, "cross_section_cm²": {"150 K": 1.3e-14, "450 K": 1.1e-14}, "its_activation_energy_near_300_K_eV": 0.0}}, "agreement_between_methods": {"the_level_lies": {"in the gap's lower half": "HSE06, DD-r²SCAN, HISS and r²SCAN"}, "the_lower_barrier_on_the_curves_is": {"the hole's": "HSE06, DD-r²SCAN, HISS and r²SCAN"}, "the_electron's_capture_is": {"inverted": "HSE06, DD-r²SCAN, HISS and r²SCAN"}, "the_hole's_capture_is": {"inverted": "HSE06, DD-r²SCAN, HISS and r²SCAN"}, "range_of_λ_among_the_hybrids_as_percent_of_its_mean": 5}, "atoms_in_HSE06": {"orbital_that_takes_the_carrier": "By Löwdin's projections at x = 0.5 and one k-point, which can make like atoms differ, it has 39% on Mn1 (mostly d), 23% on N5 (mostly p), 13% on N6 (mostly p) and 6% on N1 (mostly p), and 2% on the half of the atoms that is furthest from the defect.", "bonds_and_near_distances_that_change_most_Å_from_+1_to_0": ["N1–Be1 2.434 → 2.081", "N5–Mn1 1.831 → 1.952", "N1–Mn1 1.709 → 1.824", "N5–Ga2 2.022 → 1.938", "N6–Ga1 2.022 → 1.948", "N6–Mn1 1.832 → 1.905"], "columns": "atom | place at x = 0, in Å from the defect's middle | move to x = 1, in Å | moments at x = 0 and 1, in μB | Bader charges likewise", "nearest_atoms": ["Be1 | -0.78 0.45 -1.47 | 0.01 -0.01 0.20 | 0.00 0.00 | 1.72 1.72", "Mn1 | 0.78 -0.45 1.47 | 0.01 0.00 -0.04 | 2.04 2.96 | 1.69 1.65", "N1 | -0.64 0.37 0.96 | -0.06 0.06 -0.15 | -0.05 -0.09 | -1.36 -1.53", "N2 | 0.69 -0.40 -1.79 | 0.01 -0.01 0.04 | 0.00 0.00 | -1.83 -1.82", "N3 | -2.25 -0.40 -1.75 | 0.00 0.00 0.02 | 0.00 0.00 | -1.84 -1.82", "N4 | -0.78 2.15 -1.75 | 0.00 0.01 0.02 | 0.00 0.00 | -1.84 -1.81", "N5 | 0.80 -2.17 0.86 | -0.03 -0.14 -0.02 | -0.03 0.07 | -1.50 -1.66", "N6 | 2.29 0.39 0.86 | 0.06 0.09 0.00 | -0.03 0.00 | -1.50 -1.60", "N7 | 0.82 -0.47 3.31 | 0.00 0.01 0.00 | -0.02 -0.05 | -1.51 -1.55", "Ga1 | 2.38 2.32 1.47 | 0.02 0.02 -0.01 | 0.01 0.02 | 1.69 1.69", "Ga2 | -0.81 -3.22 1.48 | 0.01 -0.03 -0.01 | 0.01 0.02 | 1.69 1.69"]}, "curves_in_HSE06": {"columns": "x | Q in u½Å | the cell's energy in eV above its own minimum, of Be_Ga–Mn_Ga(+1) | of Be_Ga–Mn_Ga(0). Brackets mark a point that the curve leaves out, as one charge's electrons are changing their state there or before it, and a dash one that wasn't obtained.", "points": ["-1.74 | -3.11 | 2.619 | –", "-1.32 | -2.35 | 1.419 | –", "-0.90 | -1.60 | 0.622 | –", "-0.47 | -0.84 | 0.162 | (1.403)", "0.00 | 0.00 | 0.000 | 0.650", "0.25 | 0.45 | 0.040 | 0.359", "0.50 | 0.89 | 0.152 | 0.157", "0.75 | 1.34 | 0.326 | 0.039", "1.00 | 1.78 | 0.549 | 0.000", "1.47 | 2.62 | 1.074 | 0.138", "1.98 | 3.54 | (1.724) | 0.619", "2.45 | 4.37 | – | 1.458", "2.86 | 5.10 | – | 2.690"]}, "repeats": {"HSE06_in_72_sites_at_one_k_point": {"level_above_valence_band_eV": 0.97, "distance_u½Å": 1.51, "relaxation_energies_eV": [0.69, 0.78], "barriers_eV": {"hole": 0.04}, "sum_of_that_cell's_own_two_relaxation_energies_at_those_structures_eV": {"HSE06 in our DFT code": 1.095, "HSE06 in VASP 6.6.1, at 600 eV": 1.091, "the RPA on HSE06's orbitals, in our DFT code, for which one k-point is rough, above all in a narrow gap": 1.133}}, "HSE06_in_312_sites_at_one_k_point": {"level_above_valence_band_eV": 0.97, "distance_u½Å": 1.9, "relaxation_energies_eV": [0.69, 0.8], "barriers_eV": {"hole": 0.04}, "cross_sections_at_300_K_cm²": {"electron": 1.9e-23, "hole": 6.4e-15}}}, "host_crystal": {"primitive_cell_Å": ["3.1839 0.0000 0.0000", "-1.5920 2.7574 0.0000", "0.0000 0.0000 5.1846"], "supercell_matrix": [[3, -1, 1], [-2, -3, 2], [1, -2, -2]], "nearest_image_Å": 12.6, "means_over_directions_in_r²SCAN": {"optical_permittivity": 5.43, "static_permittivity": 9.95, "mean_longitudinal_optical_phonon_meV": 91}, "masses_of_one_band_and_valley_in_HSE06": {"electron": {"density_of_states": 0.2, "harmonic_mean": 0.2}, "hole": {"density_of_states": 1.4, "harmonic_mean": 0.51}}}, "run_times": ["HSE06 relaxation and search for lower electronic states in our DFT code, 3 runs (156 atoms): 29 to 47 s each on one H100.", "HSE06 in our DFT code: both charges' relaxations, the points of both curves, and the searches for lower electronic states, 3 runs (72 to 312 atoms): 100 to 856 s each on one H100.", "HSE06 relaxation of the perfect supercell, and band edges in the primitive cell, in our DFT code, 2 runs (156 to 312 atoms): 19 to 22 s each on one H200.", "HSE06 electron–phonon couplings with the band edges in our DFT code, 2 runs (156 to 312 atoms): 186 to 729 s each on one H100.", "DD-r²SCAN in our DFT code: both charges' relaxations, the points of both curves, and the searches for lower electronic states (156 atoms): 273 s on one H100.", "DD-r²SCAN relaxation of the perfect supercell, and band edges in the primitive cell, in our DFT code (156 atoms): 17 s on one H200.", "HISS in our DFT code: both charges' relaxations, the points of both curves, and the searches for lower electronic states (156 atoms): 308 s on one H100.", "HISS relaxation of the perfect supercell, and band edges in the primitive cell, in our DFT code (156 atoms): 28 s on one H200.", "r²SCAN in our DFT code: both charges' relaxations, the points of both curves, and the searches for lower electronic states (156 atoms): 1,411 s on 32 vCPUs (AMD EPYC 9755).", "r²SCAN relaxation of the perfect supercell, and band edges in the primitive cell, in our DFT code (156 atoms): 12 s on one H200.", "HSE06 relaxation of the perfect supercell, and band edges in the primitive cell, in our DFT code (72 atoms): 15 s on one H100.", "two points in the RPA on HSE06's orbitals in our DFT code, in the small cell, 2 runs (72 atoms): 165 to 168 s each on one H100."]}